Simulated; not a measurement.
{"formula": "HfPt2Zn", "space_group": "I4/mmm", "property": "orbital make-up of the electronic states", "method": {"name": "r²SCAN, with Löwdin's projections of the states", "program": "our DFT code", "known_error": "In our tests on 61 crystals, our DFT code and VASP agreed within 0.05 eV on a centre and 1 point on a share nine times in ten, but another choice of orbitals often changes a share by 10 to 60% of itself, and typically moves a centre by 0.1 eV, or by 0.3 for an early metal's d and 0.7 for a metal's p."}, "notes": ["Our DFT code projects the states on free atoms' orbitals, made orthogonal by Löwdin's method, and our own script averages over energy, so counts and shares are approximate.", "A shell's centre is the mean energy of the middle 80% of its filled states, over all its element's atoms, and its marks are the means around their 10% and 90% points. Its count includes its share of the bonds, so a formally empty shell has one too.", "In our tests against measurement (in arXiv:1505.05245 and arXiv:2007.11150), r²SCAN put the d states of Zn and Cd 1.6 to 3.2 eV too high.", "Energies are from the Fermi level, and states are counted down to −12 eV, or −17 for Hf 5d and Zn 3d. A shell may have gaps between its marks, so its centre is a mean and needn't be a level. Weight in a distant band can pull a mark far out, and the centre too.", "Densities of states are of both spins, and are converged to about 5%, except beside narrow peaks and in dips. Those at the Fermi level are averaged over about 0.1 eV, so beside a steep edge they take in its tail.", "The rest of the states lies in shells that aren't named, such as most elements' outer s, or in no orbital, as between the atoms. Most metals' empty p shells aren't projected on, so their neighbours' counts and shares take in part of that weight.", "These states are calculated without spin–orbit coupling, which would split Hf 5d and Pt 5d."], "values": {"filled_shells": {"Hf 5d": {"electrons_per_atom": 3.2, "centre_eV": -3.82, "lower_mark_eV": -7.2, "upper_mark_eV": -0.9}, "Pt 5d": {"electrons_per_atom": 9.0, "centre_eV": -4.45, "lower_mark_eV": -6.4, "upper_mark_eV": -2.7}, "Zn 3d": {"electrons_per_atom": 9.9, "centre_eV": -8.12, "lower_mark_eV": -8.3, "upper_mark_eV": -7.3}}, "states_at_the_fermi_level_per_eV_per_atom": 0.087, "mean_states_per_eV_per_atom_in_ranges_from_the_fermi_level": {"−1.5 to 0 eV": 0.26, "−0.3 to 0 eV": 0.1, "0 to 0.3 eV": 0.45, "0 to 1.5 eV": 0.56}, "shares_at_the_fermi_level_percent": {"Hf 5d": 36, "Pt 5d": 24, "Zn 3d": 1, "the rest": 39}, "states_at_the_fermi_level_per_eV_per_atom_of_its_element": {"Hf 5d": 0.12, "Pt 5d": 0.042, "Zn 3d": 0.002}}, "structure": {"cell": {"a": 4.053, "c": 7.736}, "sites": [["Hf", "2a", 0, 0, 0], ["Pt", "4d", 0, 0.5, 0.25], ["Zn", "2b", 0, 0, 0.5]], "relaxed_in": "r²SCAN", "starting_structure": "a calculated one from the Alexandria database"}, "ground_state": {"method": "r²SCAN", "program": "our DFT code", "energy_above_hull_meV_per_atom": 21, "magnetic_order": "none"}, "notes_on_the_results": {"notes": ["Within 1.5 eV of the Fermi level the density of states, per eV and atom and averaged over about 0.1 eV, is highest (1.26) at +0.40 eV. It stays above half of that from +0.18 to +0.62 eV. Within 1.5 eV of the Fermi level it is lowest (0.067) at −0.05 eV.", "The remaining notes are on the crystal's structure and ground state.", "The crystal lies 21 meV per atom above another structure of this formula, one from OQMD in space group Pmmn.", "Spin–orbit coupling takes the ground state's density of states at the Fermi level from 0.09 to 0.06 per eV per atom."]}, "run_times": {"this_property": ["Our DFT code, r²SCAN single point with density of states (4 atoms, 10×10×10 k-mesh, 18×18×18 k-mesh for the density of states): 50 s on 4 vCPUs (Intel Xeon)."]}}